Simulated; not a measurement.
{"formula": "Be3Al2Si6O18", "space_group": "P6/mcc", "property": "relaxed structure and ground state", "method": {"name": "BEEF-vdW", "program": "VASP 6.6.1", "in_general": "The crystal is relaxed with density functional theory in VASP, a plane-wave PAW code, using BEEF-vdW, a nonlocal van der Waals functional that was trained on molecules, solids and surfaces, with spin. DFT starts from a learned potential's guess (PET-MAD or PET-OMat) where that lies near the starting structure, and from the starting structure too where the guess goes far. A few collinear magnetic orders are tried wherever a moment survives, and the relaxation keeps the starting symmetry unless such an order lowers it. All this is at 0 K, for perfectly ordered crystals, without zero-point energy, spin–orbit coupling or a Hubbard U. VASP gives the energies, forces and stresses, and our own optimiser moves the atoms and the cell, with the stress corrected for the finite cutoff."}, "values": {"volume_Å3_per_atom": 11.99, "density_g_per_cm3": 2.57, "formation_energy_eV_per_atom": -2.826, "band_gap_eV": 5.02, "least_direct_gap_eV": 5.09, "magnetic_order": "none"}, "structure": {"cell": {"a": 9.315, "c": 9.255}, "sites": [["Be", "6f", 0.5, 0, 0.25], ["Al", "4c", "1/3", "2/3", 0.25], ["Si", "12l", 0.1153, 0.3865, 0], ["O", "12l", 0.0734, 0.7647, 0], ["O", "24m", 0.145, 0.4979, 0.1454]], "relaxed_in": "BEEF-vdW", "starting_structure": "a measured one from the Crystallography Open Database", "before_relaxation": {"space_group": "P6/mcc", "cell": {"a": 9.208, "c": 9.188}, "sites": [["Be", "6f", 0.5, 0, 0.25], ["Al", "4c", "1/3", "2/3", 0.25], ["Si", "12l", 0.1159, 0.3876, 0], ["O", "12l", 0.0734, 0.7631, 0], ["O", "24m", 0.1456, 0.4985, 0.1453]]}}, "measured": ["Measured at an unlisted temperature: a = 9.208 Å and c = 9.188 Å (Hazen et al., American Mineralogist 71, 977, 1986; COD 9001018). The relaxed volume is 3.1% larger. In the measured cell, the relaxed fractional coordinates put every atom within 0.02 Å of its measured place."], "notes_on_the_results": {"notes": ["Relaxed Be₃Al₂Si₆O₁₈: space group P6/mcc, 58 atoms in the primitive cell, 11.99 Å³ per atom, 2.57 g/cm³", "Neighbours: Be has 4 O at 1.67 Å [BeO₄, with angles of 91, 109 and 131°]. Al has 6 O at 1.93 Å [AlO₆ octahedron, angles 76 to 97°]. Si has 4 O (2 at 1.61 and 2 at 1.64 Å) [SiO₄ tetrahedron]. O1 has 2 Si at 1.61 Å (168° apart). O2 has 1 Si at 1.64 Å, 1 Be at 1.67 Å and 1 Al at 1.93 Å. The shortest Be–Al distance is 2.69 Å, Be–Si 2.96 Å, Si–Si 3.20 Å and Al–Si 3.32 Å.", "Formation energy: −2.826 eV per atom, from hcp Be (space group P6_3/mmc), fcc Al (space group Fm-3m), Si (space group Fd-3m) and O₂ molecules.", "Magnetism: no moments survive from a start with parallel spins.", "Band gap (BEEF-vdW): 5.02 eV, indirect, from K to Γ. The least direct gap is 5.09 eV, at Γ."]}, "run_times": {"this_calculation": ["The learned potential PET-MAD, first guess at the structure, which DFT may not use (58 atoms): 14 s on 4 vCPUs (Intel Xeon).", "VASP, BEEF-vdW single point, 2 runs (58 atoms): 3.2 min (2×2×2 k-mesh, spin-polarised, light settings) and 6.3 min (4×4×4 k-mesh) on 32 vCPUs (AMD EPYC).", "The learned potential PET-OMat, finite-difference Hessian to precondition DFT's relaxation (58 atoms): 15 s on 4 vCPUs (AMD EPYC).", "VASP, BEEF-vdW relaxation (58 atoms, 2×2×2 k-mesh, 3 steps): 7.2 min on 32 vCPUs (AMD EPYC).", "VASP, BEEF-vdW single point with band energies (58 atoms, 3×3×3 k-mesh, bands at 66 k-points): 21 min on 32 vCPUs (AMD EPYC).", "Together these used 20 vCPU-hours."]}}